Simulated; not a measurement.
{"formula": "La2ScInO6", "space_group": "P2_1/c", "property": "lattice thermal conductivity", "of": {"temperature_K": 600}, "method": {"name": "the phonons' Boltzmann equation with three-phonon, four-phonon and isotope scattering, and wave-like tunnelling between branches, on forces from r²SCAN", "program": "The DFT code, phono3py 4.13 and FourPhonon 1.3, with our own scripts for the force constants", "known_error": "In our test of r²SCAN near 300 K on 7 crystals with such strongly damped phonons, it was typically a factor of 1.4 from the measured value, and mostly too low."}, "notes": ["The crystal is taken as perfectly ordered, and any mixing of its elements on one kind of site, as in a solid solution, would usually lower the conductivity, and greatly if their masses differ widely.", "The conductivity is a mean over directions, for the perfect lattice as it is at 0 K, whether or not that survives to this temperature.", "The force constants were fitted to the forces in 70 randomly displaced supercells, with Born charges found by perturbation theory with r²SCAN.", "The strongest bonds set the cubic forces' share, which says little of a loosely held atom.", "The carriers' medians are weighted by the heat that each mode carries, and that of the free path needn't be the product of the other two. These medians follow whichever modes still carry the heat, so more scattering can raise them.", "Branches are counted from the lowest at each wavevector.", "The phonons' mesh has 315 wavevectors, and a listed mode's share of the heat is that of all its equivalent wavevectors together. The modes nearest Γ also stand for the longer waves that the mesh misses, so their shares, and those of the lowest frequencies, depend on the mesh.", "Tunnelling between branches is in the conductivity, and is left out of the shares of the heat and of the medians.", "Wavevectors q are in the reciprocal axes of the conventional cell.", "The remaining notes are on the crystal's structure and ground state.", "The gap in r²SCAN is typically 20 to 30% too narrow, by our tests."], "caution": "Some of these results are doubtful; see the notes after them.", "values": {"conductivity_W_per_m_K": 2.2, "conductivity_by_axis_W_per_m_K": {"a": 2.3, "b": 2.1, "c": 2.2}, "isotopically_pure_conductivity_W_per_m_K": 2.2, "conductivity_in_100_nm_grains_W_per_m_K": 1.8, "conductivity_by_axis_within_one_100_nm_grain_W_per_m_K": {"a": 1.9, "b": 1.7, "c": 1.8}, "frequency_below_which_heat_is_carried_in_100_nm_grains_cm-1": {"50%": 58, "90%": 182}, "percent_of_heat_by_the_lowest_three_branches_in_100_nm_grains": 72, "lattice_thermal_diffusivity_mm2_per_s": 0.77, "isochoric_heat_capacity_MJ_per_m3_K": 2.87, "heat_carriers": {"median_free_path_nm": 25, "median_speed_km_per_s": 3.0, "median_lifetime_ps": 6.4, "percent_of_heat_capacity_that_carries_half_the_heat": 0.32}, "frequency_below_which_heat_is_carried_cm-1": {"50%": 50, "90%": 160}, "percent_of_heat_by_frequency_cm-1": {"0 to 50": 52, "50 to 100": 31, "100 to 150": 5, "150 to 200": 4, "200 to 250": 2, "250 to 300": 1, "over 300": 4}, "percent_of_heat_by_branch": {"1": 24, "2": 27, "3": 28, "4": 2, "5": 1, "6": 0, "7 to 60": 18}, "modes_that_carry_the_most_heat": [{"branch": 3, "at": "q = (1/9, 0, −1/45)", "equivalent_wavevectors": 2, "frequency_cm-1": 47, "speed_km_per_s": 6.1, "lifetime_ps": 16, "percent_of_heat": 5.8}, {"branch": 3, "at": "q = (1/9, 0, −2/9)", "equivalent_wavevectors": 2, "frequency_cm-1": 49, "speed_km_per_s": 6.0, "lifetime_ps": 12, "percent_of_heat": 4.3}, {"branch": 3, "at": "q = (0, 1/7, 0)", "equivalent_wavevectors": 2, "frequency_cm-1": 48, "speed_km_per_s": 5.4, "lifetime_ps": 11, "percent_of_heat": 3.8}, {"branch": 3, "at": "q = (0, 0, 1/5)", "equivalent_wavevectors": 2, "frequency_cm-1": 49, "speed_km_per_s": 5.6, "lifetime_ps": 9.8, "percent_of_heat": 3.2}, {"branch": 2, "at": "q = (0, 1/7, 0)", "equivalent_wavevectors": 2, "frequency_cm-1": 30, "speed_km_per_s": 3.6, "lifetime_ps": 21, "percent_of_heat": 3.1}, {"branch": 3, "at": "q = (0, 1/7, 1/5)", "equivalent_wavevectors": 4, "frequency_cm-1": 71, "speed_km_per_s": 5.4, "lifetime_ps": 5.5, "percent_of_heat": 3.0}, {"branch": 3, "at": "q = (1/9, 1/7, −1/45)", "equivalent_wavevectors": 4, "frequency_cm-1": 67, "speed_km_per_s": 5.5, "lifetime_ps": 4.9, "percent_of_heat": 2.7}, {"branch": 1, "at": "q = (0, 0, 1/5)", "equivalent_wavevectors": 2, "frequency_cm-1": 28, "speed_km_per_s": 3.3, "lifetime_ps": 23, "percent_of_heat": 2.6}], "heat_capacity_weighted_anharmonic_linewidth_percent_of_frequency": 6.2, "cubic_forces_at_classical_thermal_displacements_percent_of_harmonic": 22, "four_phonon_percent_of_heat_carrying_phonons_scattering": 13, "tunnelling_percent_of_conductivity": 26}, "structure": {"cell": {"a": 5.706, "b": 5.872, "c": 9.969, "beta": 124.92}, "sites": [["La", "4e", 0.2638, 0.0488, 0.7507], ["Sc", "2a", 0, 0, 0], ["In", "2d", 0.5, 0, 0.5], ["O", "4e", 0.1403, 0.0385, 0.2457], ["O", "4e", 0.2536, 0.7056, 0.0574], ["O", "4e", 0.3504, 0.1971, 0.0545]], "relaxed_in": "r²SCAN", "starting_structure": "a calculated one from the Alexandria database"}, "ground_state": {"method": "r²SCAN", "program": "dft", "energy_above_hull_meV_per_atom": 0, "magnetic_order": "none"}, "notes_on_the_results": {"notes": ["The conductivity would be 12% higher without four-phonon scattering, and unchanged in the relaxation-time approximation.", "Our own correction for the longest sound waves, which phono3py's mesh samples poorly, gives 15% of the conductivity.", "The grains' walls are taken to scatter every phonon. The conductivity in grains includes 0.57 W/(m K) of tunnelling, which was calculated again with the walls' scattering added to the modes' widths. The values by axis within one grain include tunnelling.", "Tunnelling isn't calculated again for the mean values without four-phonon scattering and with one isotope of each element, but is held at 0.57 W/(m K).", "By the fitted force constants, the lowest optical mode at Γ is 85 cm⁻¹, with 78% of its kinetic energy on La and 11% on O; and the lowest mode of the waves that double the cell, at q = (0, 0, 1/2), is 64 cm⁻¹, moving the atoms mostly along a, with 59% of its kinetic energy on La, 20% on In and 15% on O. A mode can be low because its atoms are heavy, so these shares needn't show which atom is held most loosely.", "At 600 K its phonons are strongly damped. Heat then also shifts their frequencies, which is left out, and can change the value by a third or more.", "A separate calculation of its harmonic spectrum, by frozen waves, found no imaginary mode at its own wavevectors."]}, "run_times": {"this_property": ["Drawing of randomly displaced supercells: 2 s on 4 vCPUs (AMD EPYC).", "r²SCAN single point, 74 runs: from 8 s (60 atoms, 2×2×2 k-mesh) to 36 s (100 atoms, 9 k-points) on 16 vCPUs, summing to 21 min.", "r²SCAN DFPT permittivity and Born charges with their ground state (20 atoms, 36 k-points, further k-points of its own for the field's response): 19 s on 16 vCPUs (AMD EPYC).", "phono3py and FourPhonon, phonon Boltzmann transport with three-phonon scattering and randomly sampled four-phonon processes, after a fit of force constants to given forces (20 atoms, 315 three-phonon q-points): 6.5 min on 16 vCPUs (AMD EPYC).", "Together these used 7.3 vCPU-hours."]}}